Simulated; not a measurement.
{"formula": "Ba2MnO3", "space_group": "C2/c", "property": "magnetic ordering temperature, exchange couplings and magnons", "method": {"name": "r²SCAN linear response, with a classical Monte Carlo", "program": "The DFT code and UppASD 6.0.2", "known_error": "On insulators it came within a fifth of the measured ordering temperature for 10 of 16 in our first test, but within a quarter for only 3 of 11 in a second, where it gave 0.5 to 5 times the measured one."}, "notes": ["The spins are turned slightly, with all the electrons free to relax, and the energy is mapped on E = −Σ J e·e over pairs of unit vectors, so a positive J favours parallel spins.", "The response is on a k-mesh of 50 points, with 252 empty bands and a smearing of 0.05 eV.", "The response leaves out the U with which the crystal was relaxed.", "The Curie–Weiss temperature is much rougher than an ordering temperature, and can have the wrong sign where couplings compete.", "A coupling's neighbours are the number of such pairs that an atom of its first site has, on average.", "With the same couplings, quantum spins S would have mean-field and Curie–Weiss temperatures (S + 1)/S times as large as these classical ones.", "For Cr, Mn, Fe and Ni, r²SCAN's couplings are about 1.1 to 1.7 times too strong (judging by Alaei et al., arXiv:2504.15764). Classical spins order too low, which partly hides that in the temperature.", "The remaining notes are on the crystal's structure and ground state.", "A measured crystal that otherwise matches it is reported with a distortion to a lower symmetry, which the calculated one lacks.", "In our tests on oxides of divalent Mn or Ni, the gap in r²SCAN with a U was mostly too narrow, by up to 1.8 eV.", "r²SCAN+U can choose the wrong magnetic order, or give one to a crystal that really has none."], "caution": "Some of these results are doubtful; see the notes after them.", "structure": {"cell": {"a": 5.824, "b": 11.602, "c": 12.697, "beta": 93.76}, "sites": [["Ba", "8f", 0.2291, 0.2056, 0.3498], ["Ba", "8f", 0.2354, 0.1051, 0.9263], ["Mn", "8f", 0.2155, 0.4968, 0.8322], ["O", "4e", 0, 0.0051, 0.25], ["O", "4e", 0, 0.3928, 0.25], ["O", "8f", 0.1842, 0.3269, 0.8683], ["O", "8f", 0.2276, 0.0978, 0.5357]], "relaxed_in": "r²SCAN+U (U = 1.7 eV on Mn)", "starting_structure": "a measured one from the Crystallography Open Database"}, "values": {"neel_temperature_K": 70, "mean_field_temperature_K": 567, "curie_weiss_temperature_K": -580, "model_keeps_the_order": true, "magnon_bandwidth_meV": 59, "fastest_magnon_speed_km_per_s": 26, "mean_spins_with_what_they_induce_μB": {"Mn": 4.82}, "chief_couplings": [{"pair": "Mn–Mn", "distance_Å": 3.16, "neighbours": 1, "spins": "opposed", "J_meV": -92.6}, {"pair": "Mn–Mn", "distance_Å": 4.03, "neighbours": 1, "spins": "opposed", "J_meV": -51.0}, {"pair": "Mn–Mn", "distance_Å": 5.22, "neighbours": 1, "spins": "opposed", "J_meV": -1.6}, {"pair": "Mn–Mn", "distance_Å": 6.49, "neighbours": 2, "spins": "parallel", "J_meV": -0.7}, {"pair": "Mn–Mn", "distance_Å": 6.49, "neighbours": 2, "spins": "parallel", "J_meV": -0.2}]}, "ground_state": {"method": "r²SCAN+U", "program": "dft", "energy_above_hull_meV_per_atom": 0, "magnetic_order": "antiferromagnetic"}, "notes_on_the_results": {"notes": ["In this calculation it is an insulator.", "All of one atom's couplings add up to: Mn +147 meV. In such a sum each counts as positive where it favours this order. The model fades them out between 7 and 14 Å, and each sum is of the faded ones, though the chief couplings are given whole. In the model, parallel spins lie 148 meV per spin above this order, with the structure held.", "This order isn't quite stable in the model, but cooling it in UppASD finds nothing that is lower by a thousandth of its energy.", "In one direction its order has next to no stiffness, since its layers or chains are hardly coupled or since couplings cancel, and a lone layer or chain of such spins never quite orders. So the Monte Carlo's figure is only an estimate: the temperature at which the order spreads across the finite sample that was simulated, or across one of its layers. Whether and where the real crystal orders would depend on its anisotropy and on quantum fluctuations, which are left out.", "The magnons are from linear spin-wave theory without anisotropy. The long waves' speed in the slowest direction couldn't be settled.", "The remaining notes are on the crystal's structure and ground state.", "The crystal's relaxation began in space group Cc with 24 atoms in the primitive cell, and ended within 0.03 Å of the higher symmetry of space group C2/c."]}, "run_times": {"this_property": ["r²SCAN single point (24 atoms, 40 k-points, spin-polarised, light settings): 22 s on 16 vCPUs (AMD EPYC).", "r²SCAN single point with exchange couplings (24 atoms, 50 k-points, spin-polarised): 6.4 min on 16 vCPUs (AMD EPYC).", "UppASD, classical Heisenberg Monte Carlo temperature scan with the model's ground state and spin waves (4 spins and 216 couplings per cell, supercells of some thousands of spins): 26 s on 16 vCPUs (AMD EPYC).", "Together these used 1.9 vCPU-hours."]}}